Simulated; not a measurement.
{"material": "amorphous SiO₂/largely crystalline HfO₂ with an oxide layer of 75% Y and 25% Gd", "family": "dipole layers between amorphous silica and largely crystalline hafnia", "design": {"dopant": "Y", "codopant": "Gd", "share": 25}, "added_cations_1e14_per_cm2": {"Gd": 1.81, "Y": 5.44}, "method": "Learned potentials made this structure. NEP89 quenched the two films, and PET-MAD relaxed them, and then, with every mass set to 25 u, melted the middle of the stack at 5000 K, held it at 3200 K for 4.5 ps, cooled it to 1400 K in 9 ps and then to 100 K, and relaxed it. r²SCAN in VASP at 420 eV (PAW, Γ point, dipole correction) then relaxed it for up to 12 steps, towards 0.12 eV/Å. Atoms tagged 0 stayed where the potentials put them, and those tagged 2 moved as one body. A threshold shift is the vacuum step of a blank, which is the same stack with a layer of HfO₂, less this stack's. The learned potential is poor for open 4f shells, so it melted Y in place of Gd, and only the DFT relaxation tells the two apart. There Gd is trivalent, with its 4f electrons held in the core, so their levels are left out of the gap. Our DFT code has no PAW file of Eu, Gd or Yb with 4f in the core, so VASP calculated these cells. The undoped ones are our DFT code's.", "check_against_measurements": "This method missed its check: for six elements, differences between mean shifts were 0.32 V off, where 0.25 was allowed and predicting no change gives 0.44. That supports a large change's direction, and not its size. The other quantities are unchecked. Measured with Gd alone, in other stacks: about −0.35 V from a cap of unknown dose, though +0.11 V without the gate's silicon overlayer (Caraveo-Frescas et al., Applied Physics Letters, 2012). Measured with Y alone, in other stacks: −0.14 V for 0.1 nm of its oxide, and −0.22 V for 0.7 nm (Zheng et al., IEEE Transactions on Electron Devices, 2022).", "limits": "There is no silicon channel, gate metal or fixed charge, and the layer was put at the interface by hand. The potentials have no explicit long-range electrostatics. PET-MAD's energies favour large dipoles more than r²SCAN's do, so it probably exaggerates differences between layers. The slab's free faces can set its gap. The melt's height is fixed by an assumed volume for each oxide, which the added thickness mostly repeats.", "note": "This is one small glass. Its step scatters from glass to glass by 0.6 to 1.2 V, depending on the layer, so only the mean of many is a prediction. A state's shares are of its weight inside VASP's PAW spheres, and another division would give other shares.", "zero_of_the_shifts": "The blank only adds HfO₂ to HfO₂, which should shift nothing, yet its vacuum step lies 0.26 ± 0.05 V from that of the stack with no layer, for an unknown cause. So the zero of these shifts is unsure by about that much, and those from the blank were mostly more negative than the measured ones.", "threshold_shift_of_all_cells_V": {"mean": -0.417, "standard_error": 0.066, "cells": 128, "mean_from_the_stack_with_no_layer": -0.152}, "r2SCAN": {"vacuum_step_hafnia_less_silica_eV": -0.566, "slab_gap_eV": 4.021, "highest_filled_state_shares": {"O": 0.93, "Si": 0.0, "Hf": 0.07, "Y": 0.0, "Gd": 0.0}, "lowest_empty_state_shares": {"O": 0.27, "Si": 0.06, "Hf": 0.16, "Y": 0.3, "Gd": 0.22}, "threshold_shift_V": -0.182, "largest_force_left_eV_per_angstrom": 0.256, "dopants": {"Gd": {"effective_coordination_number": 4.49, "oxygen_bond_angstrom": 2.22, "share_of_its_oxygens_on_Si": 0.2, "share_of_its_oxygens_on_Hf": 0.8}, "Y": {"effective_coordination_number": 4.96, "oxygen_bond_angstrom": 2.243, "share_of_its_oxygens_on_Si": 0.38, "share_of_its_oxygens_on_Hf": 0.62}}, "Si_O_Si_bridges": 42, "oxygens_on_one_Si": 12, "O_O_bonds": 0}, "structure_from_the_learned_potentials": {"cell_angstrom": [10.5, 10.5, 29.0], "elements": "O Si Si O Si Si O O O O O O O O Si Si O Si O O Si O Si O O O O O O O O O Si Si Si Si O Si O O O O O O O O O Si Si Si O O Si O Si Si Si O O Si O Si O O O O O O O O Si O O O O Hf O Hf Hf O O Hf O O Hf O O O O O O O O O Hf O O O O Hf Hf O Hf Hf Hf O O Hf O Hf O O Hf Hf Hf O Hf O Hf Hf O Hf O O O O O O O O O O O O Hf O O Hf O O Hf Hf O O O O Y O O Y Gd O Y O O Y O Y O Gd O O Y O", "tags": "00111101010010011110101010000111100000111001111110000100010111100000100121211221211121122222111212121221122221222221121211111112212111122221121211111111111111111111", "positions_angstrom": [[3.792, 8.636, 7.639], [7.759, 6.128, 5.906], [9.732, 1.216, 9.476], [8.002, 8.924, 16.492], [10.396, 8.815, 8.87], [1.576, 10.173, 10.821], [2.529, 9.743, 5.71], [4.574, 5.001, 9.828], [0.84, 8.974, 7.513], [9.618, 7.397, 8.926], [9.82, 1.981, 8.041], [0.315, 0.647, 6.021], [0.926, 8.857, 10.129], [5.934, 2.507, 5.615], [5.158, 8.145, 8.38], [7.036, 8.105, 15.453], [9.234, 4.211, 12.25], [3.151, 1.255, 9.054], [1.868, 4.784, 11.257], [5.305, 6.587, 7.998], [8.56, 8.526, 12.6], [7.894, 6.068, 7.517], [5.437, 3.893, 10.655], [7.062, 10.428, 5.57], [6.089, 2.707, 9.815], [6.581, 5.103, 5.458], [7.075, 1.338, 7.767], [5.059, 8.904, 5.332], [7.426, 7.683, 5.497], [5.171, 8.362, 9.977], [1.693, 10.031, 12.391], [5.667, 8.86, 15.104], [8.502, 3.82, 10.879], [0.003, 4.905, 6.044], [1.467, 10.311, 6.794], [2.9, 5.617, 5.839], [6.392, 8.9, 7.637], [5.436, 4.038, 5.923], [3.005, 0.046, 10.131], [2.114, 2.679, 12.696], [6.304, 0.162, 10.176], [0.161, 3.307, 5.891], [8.515, 2.015, 5.718], [6.898, 4.37, 11.291], [2.071, 6.725, 13.913], [9.351, 7.126, 12.299], [2.785, 2.612, 9.904], [2.887, 2.762, 14.22], [6.078, 1.301, 9.042], [7.073, 1.446, 6.149], [10.377, 5.223, 7.643], [4.625, 1.343, 8.347], [3.629, 8.592, 6.003], [8.851, 4.897, 9.723], [6.535, 8.962, 5.998], [9.963, 1.967, 6.421], [4.356, 5.309, 8.262], [9.243, 9.941, 12.673], [9.2, 5.596, 5.323], [2.727, 3.451, 11.34], [8.788, 2.266, 10.387], [5.916, 9.333, 11.092], [9.404, 10.142, 9.06], [1.372, 5.433, 5.371], [4.016, 4.548, 5.252], [2.956, 5.472, 7.464], [5.168, 4.098, 7.538], [2.117, 0.875, 7.868], [7.284, 8.514, 11.538], [3.246, 7.139, 5.431], [9.157, 5.873, 8.496], [4.337, 3.536, 11.767], [4.303, 7.463, 23.748], [7.341, 6.064, 19.113], [0.805, 10.277, 23.704], [6.027, 10.049, 19.664], [2.638, 9.272, 17.936], [0.805, 3.657, 22.214], [4.305, 8.909, 22.226], [7.815, 3.804, 20.086], [6.057, 5.072, 21.732], [2.694, 10.495, 19.627], [5.365, 6.33, 13.703], [4.666, 0.985, 19.158], [4.304, 3.656, 22.216], [4.303, 2.015, 14.012], [4.579, 6.011, 19.01], [6.057, 10.322, 21.742], [0.804, 5.023, 23.688], [7.802, 10.277, 23.703], [7.807, 5.024, 23.689], [2.555, 5.071, 21.733], [7.212, 0.63, 18.364], [2.226, 6.952, 19.102], [2.667, 5.069, 19.517], [7.802, 2.219, 23.744], [0.187, 4.975, 14.861], [7.802, 7.464, 23.747], [3.191, 4.234, 14.869], [6.054, 6.319, 23.318], [1.847, 5.866, 15.745], [4.303, 2.217, 23.747], [0.805, 8.911, 22.229], [5.974, 4.588, 19.488], [8.853, 0.355, 16.601], [2.555, 2.542, 21.931], [9.555, 7.796, 21.937], [7.804, 8.91, 22.227], [9.553, 10.323, 21.747], [7.716, 7.826, 18.304], [6.054, 7.796, 21.936], [2.554, 10.323, 21.744], [9.554, 6.318, 23.319], [9.553, 1.076, 23.328], [2.554, 6.319, 23.318], [1.82, 1.28, 18.387], [9.242, 5.223, 19.626], [0.804, 2.219, 23.743], [0.669, 8.261, 18.407], [6.054, 1.072, 23.325], [2.166, 4.57, 17.595], [3.963, 7.687, 18.093], [3.227, 9.768, 14.813], [0.515, 0.979, 10.511], [1.106, 9.278, 20.106], [9.6, 7.157, 18.963], [7.677, 8.882, 20.012], [9.554, 2.544, 21.933], [4.308, 10.275, 23.7], [7.855, 7.922, 14.04], [4.306, 5.023, 23.689], [4.173, 0.974, 16.521], [0.753, 4.135, 19.951], [4.205, 3.769, 20.1], [4.956, 0.33, 14.811], [9.555, 5.071, 21.731], [6.053, 2.544, 21.932], [7.803, 3.658, 22.214], [2.555, 7.797, 21.936], [5.912, 3.711, 17.609], [5.741, 1.697, 17.494], [2.554, 1.074, 23.326], [5.795, 8.592, 18.171], [0.804, 7.463, 23.748], [1.735, 1.96, 15.053], [3.787, 6.751, 16.292], [0.518, 5.695, 12.692], [9.45, 2.268, 16.697], [5.026, 9.531, 12.416], [7.336, 5.842, 12.986], [8.917, 4.193, 15.839], [4.218, 9.054, 20.096], [0.304, 0.853, 13.281], [7.2, 4.52, 14.638], [0.99, 7.385, 16.623], [5.264, 5.139, 15.529], [6.736, 1.014, 15.794], [0.679, 3.023, 17.957], [6.903, 6.738, 16.347], [3.895, 7.988, 13.749], [10.26, 0.112, 15.208], [9.604, 4.641, 17.819], [1.861, 0.114, 16.292], [10.179, 9.897, 17.747]]}, "structure_after_r2SCAN": {"cell_angstrom": [10.5, 10.5, 29.0], "elements": "O Si Si O Si Si O O O O O O O O Si Si O Si O O Si O Si O O O O O O O O O Si Si Si Si O Si O O O O O O O O O Si Si Si O O Si O Si Si Si O O Si O Si O O O O O O O O Si O O O O Hf O Hf Hf O O Hf O O Hf O O O O O O O O O Hf O O O O Hf Hf O Hf Hf Hf O O Hf O Hf O O Hf Hf Hf O Hf O Hf Hf O Hf O O O O O O O O O O O O Hf O O Hf O O Hf Hf O O O O Y O O Y Gd O Y O O Y O Y O Gd O O Y O", "tags": "00111101010010011110101010000111100000111001111110000100010111100000100121211221211121122222111212121221122221222221121211111112212111122221121211111111111111111111", "positions_angstrom": [[3.792, 8.636, 7.639], [7.759, 6.128, 5.906], [9.715, 1.188, 9.453], [8.106, 8.855, 16.302], [10.41, 8.804, 8.873], [1.588, 10.203, 10.803], [2.529, 9.743, 5.71], [4.607, 5.03, 9.821], [0.84, 8.974, 7.513], [9.631, 7.387, 8.93], [9.82, 1.981, 8.041], [0.315, 0.647, 6.021], [0.955, 8.874, 10.117], [5.934, 2.507, 5.615], [5.158, 8.145, 8.38], [7.116, 8.055, 15.279], [9.278, 4.125, 12.192], [3.155, 1.264, 9.035], [1.883, 4.857, 11.012], [5.305, 6.587, 7.998], [8.63, 8.512, 12.418], [7.894, 6.068, 7.517], [5.442, 3.903, 10.649], [7.062, 10.428, 5.57], [6.069, 2.707, 9.812], [6.581, 5.103, 5.458], [7.075, 1.338, 7.767], [5.059, 8.904, 5.332], [7.426, 7.683, 5.497], [5.146, 8.396, 9.972], [1.677, 10.133, 12.375], [5.722, 8.78, 14.994], [8.498, 3.772, 10.839], [0.003, 4.905, 6.044], [1.467, 10.311, 6.794], [2.9, 5.617, 5.839], [6.392, 8.9, 7.637], [5.436, 4.038, 5.923], [3.025, 0.074, 10.132], [2.03, 2.795, 12.548], [6.363, 0.166, 10.133], [0.161, 3.307, 5.891], [8.515, 2.015, 5.718], [6.917, 4.343, 11.263], [2.136, 6.573, 13.714], [9.436, 7.113, 12.151], [2.78, 2.649, 9.803], [2.914, 2.699, 14.016], [6.078, 1.31, 9.033], [7.073, 1.446, 6.149], [10.377, 5.223, 7.643], [4.625, 1.343, 8.347], [3.629, 8.592, 6.003], [8.844, 4.866, 9.697], [6.535, 8.962, 5.998], [9.963, 1.967, 6.421], [4.356, 5.309, 8.262], [9.246, 9.964, 12.41], [9.2, 5.596, 5.323], [2.708, 3.517, 11.207], [8.75, 2.215, 10.353], [5.991, 9.341, 11.036], [9.402, 10.117, 9.036], [1.372, 5.433, 5.371], [4.016, 4.548, 5.252], [2.956, 5.472, 7.464], [5.168, 4.098, 7.538], [2.117, 0.875, 7.868], [7.329, 8.451, 11.382], [3.246, 7.139, 5.431], [9.157, 5.873, 8.496], [4.294, 3.574, 11.713], [4.445, 7.426, 23.421], [7.481, 6.004, 18.86], [0.948, 10.24, 23.376], [6.153, 9.978, 19.35], [2.762, 9.194, 17.633], [0.947, 3.62, 21.886], [4.448, 8.872, 21.899], [7.956, 3.747, 19.773], [6.2, 5.035, 21.404], [2.835, 10.418, 19.32], [5.481, 6.259, 13.53], [4.793, 0.892, 18.829], [4.447, 3.619, 21.888], [4.225, 1.824, 13.662], [4.724, 5.899, 18.589], [6.199, 10.285, 21.414], [0.946, 4.985, 23.361], [7.945, 10.239, 23.375], [7.949, 4.986, 23.361], [2.698, 5.034, 21.405], [7.321, 0.547, 18.044], [2.395, 6.891, 18.807], [2.821, 5.015, 19.222], [7.945, 2.182, 23.417], [0.297, 4.841, 14.681], [7.945, 7.426, 23.419], [3.327, 4.126, 14.696], [6.196, 6.281, 22.991], [1.931, 5.74, 15.553], [4.445, 2.18, 23.419], [0.947, 8.873, 21.901], [6.123, 4.523, 19.182], [8.935, 0.272, 16.395], [2.698, 2.505, 21.604], [9.697, 7.759, 21.609], [7.947, 8.872, 21.9], [9.696, 10.285, 21.419], [7.879, 7.75, 18.077], [6.196, 7.758, 21.608], [2.696, 10.286, 21.416], [9.696, 6.28, 22.991], [9.695, 1.038, 23.0], [2.697, 6.281, 22.991], [1.949, 1.194, 18.105], [9.379, 5.167, 19.336], [0.947, 2.182, 23.416], [0.816, 8.187, 18.125], [6.196, 1.034, 22.998], [2.299, 4.497, 17.322], [4.104, 7.633, 17.802], [3.322, 9.676, 14.615], [0.524, 0.99, 10.447], [1.246, 9.218, 19.801], [9.751, 7.092, 18.705], [7.824, 8.854, 19.723], [9.696, 2.506, 21.605], [4.451, 10.238, 23.373], [7.928, 7.95, 13.858], [4.448, 4.985, 23.361], [4.274, 0.97, 16.193], [0.913, 4.084, 19.666], [4.357, 3.73, 19.794], [5.045, 0.225, 14.484], [9.698, 5.034, 21.403], [6.195, 2.506, 21.605], [7.946, 3.621, 21.886], [2.698, 7.76, 21.609], [6.075, 3.62, 17.318], [5.841, 1.613, 17.163], [2.697, 1.036, 22.999], [5.946, 8.481, 17.926], [0.947, 7.426, 23.42], [1.743, 1.938, 14.867], [3.858, 6.724, 15.987], [0.566, 5.632, 12.538], [9.555, 2.165, 16.536], [5.193, 9.62, 12.409], [7.441, 5.832, 12.896], [8.975, 4.053, 15.623], [4.35, 8.986, 19.784], [0.21, 0.961, 13.11], [7.227, 4.397, 14.432], [1.064, 7.277, 16.358], [5.367, 5.044, 15.376], [6.835, 0.942, 15.478], [0.812, 2.935, 17.7], [7.043, 6.64, 16.095], [3.931, 7.836, 13.647], [10.264, 0.072, 14.954], [9.778, 4.596, 17.55], [1.937, 0.046, 16.013], [10.324, 9.803, 17.449]]}, "run_times": ["melt and quench of 2 cells with the learned potential PET-MAD, 64 runs (164 atoms): 2,762 to 4,802 s each on 4 vCPUs (AMD EPYC, Intel Xeon).", "r²SCAN relaxation in VASP, 128 runs (164 atoms): 996 to 7,577 s each on 16 vCPUs (AMD EPYC, Intel Xeon).", "HSE06 single point in VASP, 4 runs (164 atoms): 1,537 to 2,194 s each on 16 vCPUs (AMD EPYC, Intel Xeon)."]}